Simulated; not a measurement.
{"formula": "Sc2Zr4Sn3N3", "space_group": "C2/c", "property": "orbital make-up of the electronic states", "method": {"name": "r²SCAN, with Löwdin's projections of the states", "program": "our DFT code", "known_error": "In our tests on 61 crystals, our DFT code and VASP agreed within 0.05 eV on a centre and 1 point on a share nine times in ten, but another choice of orbitals often changes a share by 10 to 60% of itself, and typically moves a centre by 0.1 eV, or by 0.3 for an early metal's d and 0.7 for a metal's p."}, "notes": ["Our DFT code projects the states on free atoms' orbitals, made orthogonal by Löwdin's method, and our own script averages over energy, so counts and shares are approximate.", "A shell's centre is the mean energy of the middle 80% of its filled states, over all its element's atoms, and its marks are the means around their 10% and 90% points. Its count includes its share of the bonds, so a formally empty shell has one too.", "What a shell has below the lowest energy that is counted, as in the 2s bands of N, O and F, is left out, so its count can be short.", "Energies are from the Fermi level, and states are counted down to −12 eV, or −17 for Sn 5s. A shell may have gaps between its marks, so its centre is a mean and needn't be a level. Weight in a distant band can pull a mark far out, and the centre too.", "Densities of states are of both spins, and are converged to about 5%, except beside narrow peaks and in dips. Those at the Fermi level are averaged over about 0.1 eV, so beside a steep edge they take in its tail.", "The rest of the states lies in shells that aren't named, such as most elements' outer s, or in no orbital, as between the atoms. Most metals' empty p shells aren't projected on, so their neighbours' counts and shares take in part of that weight.", "The d shell of Sc is wide enough to take in part of the neighbours' states, so its weight in the filled states and at the Fermi level can be too high.", "These states are calculated without spin–orbit coupling, which would split Sn 5p."], "structure": {"cell": {"a": 9.933, "b": 5.741, "c": 14.834, "beta": 102.82}, "sites": [["Sc", "8f", 0.0545, 0.082, 0.9159], ["Zr", "8f", 0.1111, 0.4153, 0.0842], ["Zr", "8f", 0.2228, 0.4171, 0.4158], ["Sn", "4e", 0, 0.5874, 0.25], ["Sn", "8f", 0.1653, 0.082, 0.2502], ["N", "4c", 0.25, 0.25, 0], ["N", "8f", 0.0823, 0.2469, 0.5]], "relaxed_in": "r²SCAN", "starting_structure": "a calculated one from the Open Quantum Materials Database"}, "values": {"filled_shells": {"Sc 3d": {"electrons_per_atom": 1.8, "centre_eV": -2.78, "lower_mark_eV": -5.9, "upper_mark_eV": -0.4}, "Zr 4d": {"electrons_per_atom": 2.8, "centre_eV": -2.97, "lower_mark_eV": -6.1, "upper_mark_eV": -0.5}, "Sn 5s": {"electrons_per_atom": 1.4, "centre_eV": -7.78, "lower_mark_eV": -10.2, "upper_mark_eV": -3.9}, "Sn 5p": {"electrons_per_atom": 2.8, "centre_eV": -3.23, "lower_mark_eV": -7.3, "upper_mark_eV": -1.3}, "N 2p": {"electrons_per_atom": 4.1, "centre_eV": -5.16, "lower_mark_eV": -6.0, "upper_mark_eV": -4.2}}, "states_at_the_fermi_level_per_eV_per_atom": 0.41, "mean_states_per_eV_per_atom_in_ranges_from_the_fermi_level": {"−1.5 to 0 eV": 0.33, "−0.3 to 0 eV": 0.39, "0 to 0.3 eV": 0.43, "0 to 1.5 eV": 0.53}, "shares_at_the_fermi_level_percent": {"Zr 4d": 54, "Sc 3d": 19, "Sn 5p": 15, "N 2p": 4, "Sn 5s": 2, "the rest": 6}, "states_at_the_fermi_level_per_eV_per_atom_of_its_element": {"Sc 3d": 0.46, "Zr 4d": 0.67, "Sn 5s": 0.029, "Sn 5p": 0.24, "N 2p": 0.066}}, "ground_state": {"method": "r²SCAN", "program": "our DFT code", "energy_above_hull_meV_per_atom": 82, "magnetic_order": "none"}, "notes_on_the_results": {"notes": ["Within 1.5 eV of the Fermi level the density of states, per eV and atom and averaged over about 0.1 eV, is highest (0.72) at the upper end of that range. Within 1.5 eV of the Fermi level it is lowest (0.25) at −1.05 eV."]}, "run_times": {"this_property": ["Our DFT code, r²SCAN single point with density of states (24 atoms, 147 k-points, 845-point k-mesh for the density of states): 2.7 min on 16 vCPUs (Intel Xeon)."]}}